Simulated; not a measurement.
{"formula": "MgV2O6", "space_group": "Pbcn", "property": "vacancy", "of": {"defect": "Mg vacancy", "charge": 0}, "method": {"name": "r²SCAN supercell, relaxed in a fixed cell", "program": "dft", "known_error": "In 25 pure metals the vacancy's energy was 0.3 eV from the measured one on average and up to 1.1 eV off, and five vacancies other than O's in compounds with a gap were 0.2 to 1.1 eV too low; no alloy or metallic compound was checked, and of magnetic compounds only two oxides, whose O vacancies were 0.3 and 0.9 eV too high."}, "notes": ["It is in a supercell of 144 atoms that repeats every 11.1 Å.", "In the compound the chemical potential of Mg is at most its element's, and wherever it is lower, the vacancy costs less by as much.", "Only the neutral defect was calculated, though in a crystal with a gap a charged one may cost less.", "The remaining notes are on the crystal's structure and ground state.", "A real form can lie above another if it is made at high pressure or temperature. DFT can also misrank two forms, as r²SCAN puts rutile above anatase, and hcp Co above bcc.", "In our tests on thirteen oxides of pentavalent V, the gap in r²SCAN was from 13% narrower than the measured one to 30% wider, and more often wider."], "caution": "Some of these results are doubtful; see the notes after them.", "structure": {"cell": {"a": 13.548, "b": 5.57, "c": 4.8}, "sites": [["Mg", "4c", 0, 0.1825, 0.25], ["V", "8d", 0.1624, 0.3154, 0.7452], ["O", "8d", 0.0837, 0.1219, 0.6022], ["O", "8d", 0.0986, 0.401, 0.0476], ["O", "8d", 0.2464, 0.3617, 0.4021]], "relaxed_in": "r²SCAN", "starting_structure": "a calculated one from the Materials Project"}, "values": {"formation_energy_with_its_atom_put_in_its_element_eV": 9.36, "element_as": "hcp Mg (space group P6_3/mmc)", "change_of_net_moment_muB": 0.0}, "ground_state": {"method": "r²SCAN", "program": "dft", "energy_above_hull_meV_per_atom": 21, "magnetic_order": "none"}, "notes_on_the_results": {"notes": ["With no atom moved, it would take 10.57 eV in a run without spin, and perhaps far less with spin.", "Relaxing moves the nearest atoms: 6 O by between 0.04 Å inwards and 0.14 Å outwards. That counts only the distance from the site, and the whole move is up to 0.70 Å. The distances that shorten by 0.4 Å or more, to under 3.6 Å, are 1 O–O from 2.67 to 1.42 Å, 2 Mg–O from 3.33 to 2.81 Å, 2 O–V from 3.58 to 3.04 Å and 2 O–O from 4.00 to 3.37 Å.", "The crystal's gap in r²SCAN is 2.48 eV, and the vacancy leaves 2.0 electrons in it, about 0.5 eV above the valence band, and 4.0 empty states in it, about 2.0 eV above the valence band.", "A learned potential (PET-OMat) gave DFT its first guess, and found no other low minimum by pushing the atoms around this vacancy. Four further starting structures for DFT had a new bond between two of the vacancy's anions. One of those gave the lowest form. Also relaxed: the same site from its first guess, 0.27 eV higher (its largest move is O's 0.11 Å); the same site from a starting structure with bonded anions, 0.70 eV higher (its largest move is O's 0.98 Å and its shortest new contact is O–O at 1.39 Å); the same site from a starting structure with bonded anions, 0.91 eV higher (its largest move is O's 1.23 Å and its shortest new contact is O–O at 1.40 Å); the same site from a starting structure with bonded anions, 2.77 eV higher.", "The remaining notes are on the crystal's structure and ground state.", "The crystal lies 21 meV per atom above another structure of this formula, one built by analogy with a form of NiV₂O₆, in space group C2/c.", "Another structure of this formula, a measured one (COD 1522587) in space group C2/m, lies 8 meV per atom below the crystal."]}, "run_times": {"this_property": ["Choice of a supercell: 3 s on 16 vCPUs (AMD EPYC).", "The learned potential PET-OMat, relaxations of a supercell with a vacancy (143 atoms, 1 defect position): 2.5 min on 16 vCPUs (Intel Xeon).", "r²SCAN relaxation in a fixed cell, 7 runs (6 k-points): from 1.7 min (143 atoms, 9 steps) to 3.5 min (143 atoms, spin-polarised, 6 steps) on 16 vCPUs (AMD EPYC), summing to 17 min.", "r²SCAN single point, 12 runs (143 atoms): from 61 s (6 k-points) to 2.3 min (6 k-points, spin-polarised) on 16 vCPUs (AMD EPYC), summing to 21 min.", "r²SCAN single point, 2 runs (36 atoms): 20 s (24 k-points) and 35 s (64 k-points) on 4 vCPUs (AMD EPYC).", "Together these used 11 vCPU-hours.", "Its runs, timed or not, include those on the perfect crystal, but not any shared ones behind its element's energy."]}}